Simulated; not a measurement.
{"formula": "Cd2TeS", "space_group": "P-4m2", "property": "dielectric response", "method": {"name": "r²SCAN perturbation theory for the field, and r²SCAN+rVV10 finite displacements for the vibrations, at 0 K", "program": "dft", "known_error": "In our tests against measurements, in r²SCAN, electronic permittivities of main-group and closed-shell compounds were typically 4% too high (65 crystals), and static ones under 20 were 4% off (85, mostly measured at room temperature)."}, "notes": ["In our tests on crystals that have gaps under 1.5 eV and no Pb or Bi, the electronic permittivity was up to 40% off.", "The indices and the reflectance, at normal incidence, hold well below the gap and above the vibrations, and the polarisability is by Clausius and Mossotti's relation. A single permittivity is a mean over directions, and the single index and the reflectance follow from the mean electronic permittivity. The principal indices are listed lowest first, and the birefringence is their spread.", "Tensors have x along a and y in the plane of a and b, and a Born tensor is that of the atom at its site's listed position, with a row for each direction of the field.", "The listed frequencies are harmonic, at Γ and transverse, with each degenerate set given once. Stability away from Γ wasn't calculated.", "The static permittivity is for a cell that keeps its shape, so it leaves out any part from a piezoelectric strain.", "The values leave out spin–orbit coupling.", "The remaining notes are on the crystal's structure and ground state.", "Without spin–orbit coupling, a narrow gap in r²SCAN+rVV10 of a compound of Sb, Te, Hg or Tl can be too wide as well as too narrow.", "With spin–orbit coupling a gap in r²SCAN+rVV10 is usually too narrow, so it needn't be nearer the real one than the gap without."], "caution": "Some of these results are doubtful; see the notes after them.", "values": {"static_permittivity": 10.2, "electronic_permittivity": 6.67, "ionic_permittivity": 3.49, "refractive_index": 2.58, "principal_refractive_indices": [2.573, 2.587, 2.587], "birefringence": 0.014, "reflectance_below_the_gap": 0.195, "electronic_polarisability_Å3_per_formula_unit": 18.4, "static_permittivity_tensor": [[10.2, 0, 0], [0, 10.2, 0], [0, 0, 10.1]], "electronic_permittivity_tensor": [[6.69, 0, 0], [0, 6.69, 0], [0, 0, 6.62]], "born_charges_e": [{"site": "Cd", "mean": 2.23, "tensor": [[2.27, 0, 0], [0, 2.2, 0], [0, 0, 2.23]]}, {"site": "Te", "mean": -1.93, "tensor": [[-1.82, 0, 0], [0, -1.82, 0], [0, 0, -2.13]]}, {"site": "S", "mean": -2.54, "tensor": [[-2.65, 0, 0], [0, -2.65, 0], [0, 0, -2.33]]}], "infrared_active_frequencies_cm-1": [41, 148, 150, 234, 239], "permittivity_that_each_adds": [0.0, 0.67, 1.19, 0.47, 1.14], "other_optical_frequencies_cm-1": [136], "highest_polar_longitudinal_frequency_cm-1": 272}, "structure": {"cell": {"a": 4.388, "c": 6.136}, "sites": [["Cd", "2g", 0, 0.5, 0.2806], ["Te", "1a", 0, 0, 0], ["S", "1c", 0.5, 0.5, 0.5]], "relaxed_in": "r²SCAN+rVV10", "starting_structure": "a calculated one from the Open Quantum Materials Database"}, "ground_state": {"method": "r²SCAN+rVV10", "program": "dft", "energy_above_hull_meV_per_atom": 39, "magnetic_order": "none"}, "notes_on_the_results": {"notes": ["The least direct gap is only 0.91 eV in r²SCAN+rVV10, whose gaps are usually too narrow, so the electronic permittivity and the figures that grow with it may be too large. In our tests r²SCAN's ε∞ was 7% above measurement in GaAs, but 29% in Cu₂O, whose band edge has d states.", "Of the 3.49 that the ions add to the mean permittivity, 1.19 comes from the vibration at 150 cm⁻¹ (kinetic energy 50% Te and 49% Cd), 1.14 from that at 239 cm⁻¹ (83% S and 15% Cd) and 0.67 from that at 148 cm⁻¹ (64% Te and 36% Cd). The polar vibrations' mean frequency, weighted by what each adds and taken over inverse squares, is 176 cm⁻¹.", "The lowest optical vibration's kinetic energy is 77% Cd and 15% Te, and the highest one's 83% S and 15% Cd.", "The remaining notes are on the crystal's structure and ground state.", "Another structure of this formula, one from Alexandria in space group I-42d, lies 19 meV per atom below the crystal."]}, "run_times": {"this_property": ["r²SCAN+rVV10 finite-difference Γ-point phonons with their ground state (4 atoms, 245 k-points): 22 s on 16 vCPUs (AMD EPYC).", "r²SCAN DFPT permittivity and Born charges with their ground state (4 atoms, 245 k-points, 700-point k-mesh for the density and further k-points of its own for the field's response): 52 s on 4 vCPUs (AMD EPYC).", "Together these used 9.3 vCPU-minutes."]}}